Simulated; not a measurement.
{"formula": "La2H2ICl3", "space_group": "P3m1", "property": "orbital make-up of the electronic states", "method": {"name": "r²SCAN+rVV10, with Löwdin's projections of the states", "program": "our DFT code", "known_error": "In our tests on 61 crystals, our DFT code and VASP agreed within 0.05 eV on a centre and 1 point on a share nine times in ten, but another choice of orbitals often changes a share by 10 to 60% of itself, and typically moves a centre by 0.1 eV, or by 0.3 for an early metal's d and 0.7 for a metal's p."}, "notes": ["Our DFT code projects the states on free atoms' orbitals, made orthogonal by Löwdin's method, and our own script averages over energy, so counts and shares are approximate.", "A shell's centre is the mean energy of the middle 80% of its filled states, over all its element's atoms, and its marks are the means around their 10% and 90% points. Its count includes its share of the bonds, so a formally empty shell has one too.", "Energies are from the valence-band top, and states are counted down to −12 eV, or −17 for La 5d, I 5p and Cl 3p. A shell may have gaps between its marks, so its centre is a mean and needn't be a level. Weight in a distant band can pull a mark far out, and the centre too.", "The shares of the highest filled and the lowest empty state are means over any states that are degenerate with them. Those within 0.3 eV can differ, since a flatter band nearby can outweigh that state.", "The rest of the states lies in shells that aren't named, such as most elements' outer s, or in no orbital, as between the atoms. Most metals' empty p shells aren't projected on, so their neighbours' counts and shares take in part of that weight.", "The d shell of La is wide enough to take in part of the neighbours' states, so its weight in the filled states can be too high.", "The f shell of La is empty in the free atom, so its count is mixed in from other states, and its weight in the filled states depends much on the projection.", "r²SCAN puts the empty f levels of La too low, so their share of the lowest empty states can be too high.", "These states are calculated without spin–orbit coupling, which would split I 5p.", "The remaining notes are on the crystal's structure and ground state.", "The gap of a halide in r²SCAN+rVV10 is typically 25 to 35% too narrow, by our tests.", "With spin–orbit coupling a gap in r²SCAN+rVV10 is usually too narrow, so it needn't be nearer the real one than the gap without."], "caution": "The crystal's structure or ground state is in some doubt; see the notes after the results.", "structure": {"cell": {"a": 4.083, "c": 13.5}, "sites": [["La", "1a", 0, 0, 0], ["La", "1a", 0, 0, 0.4691], ["H", "1b", "1/3", "2/3", 0.4691], ["H", "1c", "2/3", "1/3", 0.9959], ["I", "1b", "1/3", "2/3", 0.8339], ["Cl", "1b", "1/3", "2/3", 0.1283], ["Cl", "1c", "2/3", "1/3", 0.3389], ["Cl", "1c", "2/3", "1/3", 0.5993]], "relaxed_in": "r²SCAN+rVV10", "starting_structure": "a calculated one from the Open Quantum Materials Database"}, "values": {"filled_shells": {"La 5d": {"electrons_per_atom": 1.8, "centre_eV": null, "lower_mark_eV": null, "upper_mark_eV": -0.8}, "La 4f": {"electrons_per_atom": 0.2, "centre_eV": -1.53, "lower_mark_eV": -3.0, "upper_mark_eV": -0.5}, "H 1s": {"electrons_per_atom": 1.1, "centre_eV": -1.59, "lower_mark_eV": -3.6, "upper_mark_eV": -0.7}, "I 5p": {"electrons_per_atom": 5.2, "centre_eV": -1.09, "lower_mark_eV": -2.5, "upper_mark_eV": -0.3}, "Cl 3p": {"electrons_per_atom": 5.4, "centre_eV": -2.71, "lower_mark_eV": -3.6, "upper_mark_eV": -1.7}}, "shares_within_0.3_eV_of_the_valence_band_top_percent": {"I 5p": 80, "La 5d": 11, "H 1s": 4, "La 4f": 3, "Cl 3p": 1, "the rest": 1}, "shares_within_0.3_eV_of_the_conduction_band_bottom_percent": {"La 4f": 84, "La 5d": 12, "Cl 3p": 1, "the rest": 2}, "shares_of_the_highest_filled_state_percent": {"I 5p": 82, "La 5d": 11, "La 4f": 3, "H 1s": 3, "Cl 3p": 1, "the rest": 1}, "shares_of_the_lowest_empty_state_percent": {"La 4f": 78, "La 5d": 20, "the rest": 3}}, "ground_state": {"method": "r²SCAN+rVV10", "program": "our DFT code", "energy_above_hull_meV_per_atom": 4, "magnetic_order": "none"}, "notes_on_the_results": {"notes": ["Part of La 5d lies far down, among the s bands, which pull its lower mark down to −10.9 eV, and can pull its centre too, which comes out at −2.77 eV, so neither is given as a value.", "The remaining notes are on the crystal's structure and ground state.", "The crystal's relaxation moved far from the starting structure."]}, "run_times": {"this_property": ["Our DFT code, r²SCAN+rVV10 single point with density of states (8 atoms, 147 k-points, 1,024-point k-mesh for the density of states): 28 s on 16 vCPUs (Intel Xeon)."]}}